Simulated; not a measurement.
{"formula": "Li2TiSiO5", "space_group": "P4/nmm", "property": "band gap under pressure", "method": {"name": "r²SCAN, from cells of slightly less and more volume with the shape and atoms relaxed, at 0 K", "program": "dft", "known_error": "In our tests of r²SCAN on nine mostly stiff crystals without moments, the gap's dE/d ln V was on average 1.0 eV from the measured one and its dE/dP 7 meV per GPa, though a soft crystal's error per GPa can be many times that."}, "notes": ["The remaining notes are on the crystal's structure and ground state.", "In a wide-gap oxide of Ti, V, Nb, Ta, Mo or W, the gap in r²SCAN is typically 0 to 15% below the measured edge of absorption, by our tests."], "structure": {"origin_choice": 2, "cell": {"a": 6.426, "c": 4.394}, "sites": [["Li", "4d", 0, 0, 0], ["Ti", "2c", 0.25, 0.25, 0.4035], ["Si", "2b", 0.75, 0.25, 0.5], ["O", "2c", 0.25, 0.25, 0.792], ["O", "8i", 0.25, 0.5449, 0.2824]], "relaxed_in": "r²SCAN", "starting_structure": "a calculated one from the Materials Project"}, "values": {"gap_slope_with_pressure_meV_per_GPa": 18.4, "gap_slope_with_log_volume_eV": -1.95, "least_direct_gap_slope_with_log_volume_eV": -2.59, "hydrostatic_bulk_modulus_GPa": 106}, "ground_state": {"method": "r²SCAN", "program": "dft", "energy_above_hull_meV_per_atom": 0, "band_gap_eV": 3.84, "magnetic_order": "none"}, "notes_on_the_results": {"notes": ["With 2% less and more volume (steps of 0.02 in ln V), and the shape and atoms relaxed, the pressure changes by +2.22 and −2.01 GPa, which is a bulk modulus of 106 GPa. Each 1% of volume changes a by 0.15% and c by 0.69%.", "The r²SCAN gap changes by +39 meV when squeezed and by −39 meV when stretched, so dE/d ln V is −1.95 eV and dE/dP is 18.4 meV per GPa.", "The least direct gap changes by +52 meV when squeezed and by −51 meV when stretched, so its dE/d ln V is −2.59 eV and its dE/dP is 24.5 meV per GPa."]}, "run_times": {"this_property": ["r²SCAN relaxation in a fixed cell, 5 runs (18 atoms, 192 k-points): from 6 s (3 steps) to 11 s (5 steps) on 16 vCPUs (AMD EPYC), summing to 41 s.", "r²SCAN single point with band energies, 3 runs (18 atoms, 48 k-points, bands at 58 k-points): 13 to 14 s each on 4 vCPUs (AMD EPYC), summing to 41 s.", "Together these used 14 vCPU-minutes."]}}